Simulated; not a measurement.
{"formula": "Ni3Zn", "space_group": "C2/m", "property": "orbital make-up of the electronic states", "method": {"name": "r²SCAN, with Löwdin's projections of the states", "program": "our DFT code", "known_error": "In our tests on 61 crystals, our DFT code and VASP agreed within 0.05 eV on a centre and 1 point on a share nine times in ten, but another choice of orbitals often changes a share by 10 to 60% of itself, and typically moves a centre by 0.1 eV, or by 0.3 for an early metal's d and 0.7 for a metal's p."}, "notes": ["Our DFT code projects the states on free atoms' orbitals, made orthogonal by Löwdin's method, and our own script averages over energy, so counts and shares are approximate.", "A shell's centre is the mean energy of the middle 80% of its filled states, over all its element's atoms, and its marks are the means around their 10% and 90% points. Its count includes its share of the bonds, so a formally empty shell has one too.", "In our tests against measurement (in arXiv:1505.05245 and arXiv:2007.11150), r²SCAN put the d states of Zn and Cd 1.6 to 3.2 eV too high.", "Energies are from the Fermi level, and states are counted down to −12 eV, or −17 for Zn 3d. A shell may have gaps between its marks, so its centre is a mean and needn't be a level. Weight in a distant band can pull a mark far out, and the centre too.", "Densities of states are of both spins, and are converged to about 5%, except beside narrow peaks and in dips. Those at the Fermi level are averaged over about 0.1 eV, so beside a steep edge they take in its tail.", "The rest of the states lies in shells that aren't named, such as most elements' outer s, or in no orbital, as between the atoms. Most metals' empty p shells aren't projected on, so their neighbours' counts and shares take in part of that weight.", "The remaining notes are on the crystal's structure and ground state.", "r²SCAN can give a metal moments that are too large, or that the real one lacks, and can choose the wrong order."], "structure": {"cell": {"a": 8.268, "b": 2.521, "c": 4.298, "beta": 100.46}, "sites": [["Ni", "2a", 0, 0, 0], ["Ni", "4i", 0.2512, 0, 0.7573], ["Zn", "2d", 0, 0.5, 0.5]], "relaxed_in": "r²SCAN", "starting_structure": "a calculated one from the Alexandria database"}, "values": {"filled_shells": {"Ni 3d": {"electrons_per_atom": 8.9, "centre_eV": -2.0, "lower_mark_eV": -3.8, "upper_mark_eV": -0.6}, "Zn 3d": {"electrons_per_atom": 10.0, "centre_eV": -7.51, "lower_mark_eV": -7.9, "upper_mark_eV": -6.8}}, "states_at_the_fermi_level_per_eV_per_atom": 0.89, "mean_states_per_eV_per_atom_in_ranges_from_the_fermi_level": {"−1.5 to 0 eV": 1.8, "−0.3 to 0 eV": 1.0, "0 to 0.3 eV": 0.88, "0 to 1.5 eV": 0.5}, "shares_at_the_fermi_level_percent": {"Ni 3d": 87, "the rest": 12}, "states_at_the_fermi_level_per_eV_per_atom_of_its_element": {"Ni 3d": 1.04, "Zn 3d": 0.012}}, "ground_state": {"method": "r²SCAN", "program": "our DFT code", "energy_above_hull_meV_per_atom": 37, "magnetic_order": "ferromagnetic"}, "notes_on_the_results": {"notes": ["Within 1.5 eV of the Fermi level the density of states, per eV and atom and averaged over about 0.1 eV, is highest (2.45) at −0.80 eV. Within 1.5 eV of the Fermi level it is lowest (0.31) at the upper end of that range.", "The remaining notes are on the crystal's structure and ground state.", "Another structure of this formula, one from the Materials Project in space group I4/mmm, lies 17 meV per atom below the crystal."]}, "run_times": {"this_property": ["Our DFT code, r²SCAN single point with density of states (4 atoms, 2,025 k-points, 11,664-point k-mesh for the density of states, spin-polarised): 1.9 min on 16 vCPUs (Intel Xeon)."]}}